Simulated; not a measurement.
{"formula": "Sr2Au15Sn2", "space_group": "R-3m", "property": "relaxed structure and formation energy", "method": {"name": "r²SCAN", "program": "dft", "known_error": "On alloys and other crystals with few anions or none in our tests, it missed measured formation enthalpies by 0.05 eV per atom and volumes by 1.5% on average. Its competing phases and elements may have used any of our builds. Put on one zero, their energies agreed within 0.13 meV per atom in nine of ten, but about one magnetic run in fifty ended in another state."}, "notes": ["A learned potential took the relaxation's first steps, and DFT finished it. No distortion of lower symmetry was looked for, except any that an order of spins or orbitals brings, so the crystal may be unstable against one.", "The values with spin–orbit coupling rest on a further run, with no atom moved. All the others leave it out.", "The hull is built from a list of measured and predicted phases of these elements, in the same method. Most of those were relaxed by a learned potential and then loosely by DFT, which in a few left the potential's cell as it was.", "In our tests the cohesive energies of 22 transition metals missed by 0.4 eV per atom on average, and a compound carries its elements' errors in proportion.", "The states at the Fermi level are averaged over about 0.1 eV.", "A label such as Au1 counts that element's sites, in the structure's order.", "The formation energy is relative to fcc Sr (ferromagnetic in r²SCAN, unlike the real metal; the moments lower that metal by about 8 meV per Sr atom), fcc Au and grey Sn.", "Our list of phases has no other structure of this formula, so none was compared.", "r²SCAN puts grey tin, the reference for Sn, about 0.1 eV per atom too far below white tin, the metal (against the real difference in Mehl et al., arXiv:2010.07168). So a metal's formation energy can be about 0.1 eV too high for each Sn atom, as our fit to measured intermetallics also finds, with a wide scatter. That changes its energy above the hull only where elemental Sn is a competing phase."], "values": {"formation_energy_eV_per_atom": -0.307, "energy_above_hull_meV_per_atom": 25, "cohesive_energy_eV_per_atom": 3.54, "band_gap_eV": 0.0, "states_at_fermi_level_per_eV_per_atom": 0.29, "unenhanced_sommerfeld_coefficient_mJ_per_K2_per_mol_of_atoms": 0.69, "density_g_per_cm3": 14.29, "volume_Å3_per_atom": 20.59, "magnetic_order": "none", "formation_energy_with_spin_orbit_eV_per_atom": -0.309, "band_gap_with_spin_orbit_eV": 0.0, "states_at_fermi_level_with_spin_orbit_per_eV_per_atom": 0.31, "dimensions_of_bonding": 3, "is_polar": false, "nearest_neighbours_Å": {"Au–Au": 2.8, "Sn–Sn": 2.82, "Sr–Au": 3.32}, "neighbours": {"Sr": "18 Au at 3.32 to 3.84 Å and 1 Sn at 3.46 Å", "Au1": "8 Au (4 at 2.83 and 4 at 2.87 Å), 2 Sn at 2.99 Å and 2 Sr at 3.82 Å [icosahedron]", "Au2": "9 Au (6 at 2.83 to 2.86 and 3 at 3.26 to 3.36 Å), 2 Sr at 3.32 Å and 2 Sn at 3.55 Å", "Au3": "8 Au at 2.80 to 2.87 Å, 1 Sn at 3.05 Å and 3 Sr (1 at 3.47, 1 at 3.51 and 1 at 3.84 Å) [icosahedron]", "Sn": "1 Sn at 2.82 Å, 12 Au (3 at 2.99, 3 at 3.05 and 6 at 3.55 Å) and 1 Sr at 3.46 Å"}, "lowest_mixture_of_other_formulas": [{"formula": "SrAu5", "space_group": "P6/mmm", "share_of_atoms": 0.632, "formation_energy_eV_per_atom": -0.482, "structure_is_from": "the Materials Project"}, {"formula": "AuSn", "space_group": "P6_3/mmc", "share_of_atoms": 0.21, "formation_energy_eV_per_atom": -0.13, "structure_is_from": "the Materials Project"}, {"formula": "Au", "share_of_atoms": 0.158}], "energy_above_that_mixture_meV_per_atom": 25}, "structure": {"cell": {"a": 9.869, "c": 13.916}, "sites": [["Sr", "6c", 0, 0, 0.3499], ["Au", "9d", 0.5, 0, 0.5], ["Au", "18f", 0.3299, 0, 0], ["Au", "18h", 0.1637, 0.8363, 0.4976], ["Sn", "6c", 0, 0, 0.1011]], "relaxed_in": "r²SCAN", "before_relaxation": {"source": "a calculated one from the Alexandria database", "space_group": "R-3m", "cell": {"a": 9.897, "c": 14.236}, "sites": [["Sr", "6c", 0, 0, 0.3491], ["Au", "9d", 0.5, 0, 0.5], ["Au", "18f", 0.3261, 0, 0], ["Au", "18h", 0.1637, 0.8363, 0.4955], ["Sn", "6c", 0, 0, 0.0997]]}}, "notes_on_the_results": {"notes": ["The relaxed crystal is itself among the listed phases, one from Alexandria.", "No lower state came from starting with parallel spins."]}, "run_times": {"relaxation_and_ground_state": ["The learned potential PET-MAD, first guess at the structure, which DFT may not use (19 atoms): 16 s on 4 vCPUs (Intel Xeon).", "r²SCAN single point, 2 runs (19 atoms): 18 s (3×3×3 k-mesh, spin-polarised) and 19 s (108 k-points, light settings) on 4 vCPUs.", "r²SCAN single point, 3 runs (19 atoms): from 6 s to 14 s (both of those: 108 k-points, spin-polarised, light settings) on 16 vCPUs (AMD EPYC), summing to 29 s.", "r²SCAN relaxation, 2 runs (19 atoms): 11 s (108 k-points, 7 steps) and 17 s (256 k-points, 5 steps) on 16 vCPUs (AMD EPYC).", "r²SCAN single point with band energies (19 atoms, 112 k-points, bands at 101 k-points): 17 s on 16 vCPUs (AMD EPYC).", "r²SCAN single point with density of states (19 atoms, 54 k-points, 432-point k-mesh for the density of states): 28 s on 16 vCPUs (Intel Xeon).", "r²SCAN+SOC single point with density of states (19 atoms, 54 k-points, 432-point k-mesh for the density of states): 79 s on 16 vCPUs (Intel Xeon).", "Together these used 52 vCPU-minutes."]}}